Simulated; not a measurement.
{"formula": "Y2Si2O7", "space_group": "P2_1/c", "property": "band gap", "method": {"name": "HSE06, without phonons or spin–orbit coupling, but for the values that name the coupling", "program": "dft"}, "notes": ["Coordinates of k are in the reciprocal axes of the conventional cell."], "values": {"band_gap_eV": 6.73, "gap_type": "indirect", "valence_top_at": "zone-boundary point k = (0.5, 0, 0)", "conduction_bottom_at": "Γ", "least_direct_gap_eV": 6.79, "least_direct_gap_at": "Γ", "band_gap_with_spin_orbit_eV": 6.73}, "structure": {"cell": {"a": 4.701, "b": 10.852, "c": 5.594, "beta": 96.08}, "sites": [["Y", "4e", 0.388, 0.1507, 0.5927], ["Si", "4e", 0.1404, 0.6118, 0.3566], ["O", "2a", 0, 0, 0], ["O", "4e", 0.1179, 0.2018, 0.2512], ["O", "4e", 0.2944, 0.5514, 0.1348], ["O", "4e", 0.3772, 0.6823, 0.5399]], "relaxed_in": "r²SCAN", "starting_structure": "a calculated one from the Materials Project"}, "ground_state": {"method": "r²SCAN", "program": "dft", "energy_above_hull_meV_per_atom": 0, "band_gap_eV": 5.62, "magnetic_order": "none"}, "notes_on_the_results": {"notes": ["Spin–orbit coupling doesn't change the gap in r²SCAN on this structure, and so is taken not to change HSE06's."], "on_the_method": {"known_error": "In our tests on 19 crystals other than halides to which it gave over 6 eV, HSE06 missed the measured gap, mostly an edge of absorption, by 0.65 eV on average, and was usually too narrow."}}, "run_times": {"this_property": ["HSE06 single point with band energies (22 atoms, 20 k-points, bands at 3 k-points): 46 s on 16 vCPUs (AMD EPYC).", "r²SCAN+SOC single point with band energies (22 atoms, 40 k-points, with a search for the band edges): 3.3 min on 16 vCPUs (AMD EPYC).", "Together these used 65 vCPU-minutes.", "Of these, the runs added for a study of the band edges with spin–orbit coupling used 53 vCPU-minutes."]}}